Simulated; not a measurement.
{"material": "amorphous SiO₂/largely crystalline HfO₂ with an oxide layer of 50% Po and 50% Zr", "family": "dipole layers between amorphous silica and largely crystalline hafnia", "design": {"dopant": "Zr", "codopant": "Po", "share": 50}, "added_cations_1e14_per_cm2": {"Po": 3.63, "Zr": 3.63}, "method": "Learned potentials made this structure. NEP89 quenched the two films, and PET-MAD relaxed them, and then, with every mass set to 25 u, melted the middle of the stack at 5000 K, held it at 3200 K for 4.5 ps, cooled it to 1400 K in 9 ps and then to 100 K, and relaxed it. r²SCAN at 500 eV (PAW, Γ point, dipole correction) then relaxed it for up to 12 steps, towards 0.12 eV/Å. Atoms tagged 0 stayed where the potentials put them, and those tagged 2 moved as one body. The undoped stacks' and crystalline oxides' values were calculated beforehand in the DFT code, with the same PAW files. A threshold shift is the vacuum step of a blank, which is the same stack with a layer of HfO₂, less this stack's.", "check_against_measurements": "This method missed its check: for six elements, differences between mean shifts were 0.32 V off, where 0.25 was allowed and predicting no change gives 0.44. That supports a large change's direction, and not its size. The other quantities are unchecked. No measured shift was compared for Po. No measured shift was compared for Zr.", "limits": "There is no silicon channel, gate metal or fixed charge, and the layer was put at the interface by hand. The potentials have no explicit long-range electrostatics. PET-MAD's energies favour large dipoles more than r²SCAN's do, so it probably exaggerates differences between layers. The slab's free faces can set its gap. The melt's height is fixed by an assumed volume for each oxide, which the added thickness mostly repeats.", "note": "This is one small glass. Its step scatters from glass to glass by 0.6 to 1.2 V, depending on the layer, so only the mean of many is a prediction. A state's shares are as the DFT code divides it among the atoms, and another division would give other shares.", "zero_of_the_shifts": "The blank only adds HfO₂ to HfO₂, which should shift nothing, yet its vacuum step lies 0.26 ± 0.05 V from that of the stack with no layer, for an unknown cause. So the zero of these shifts is unsure by about that much, and those from the blank were mostly more negative than the measured ones.", "threshold_shift_of_all_cells_V": {"mean": -0.656, "standard_error": 0.065, "cells": 125, "mean_from_the_stack_with_no_layer": -0.385}, "r2SCAN": {"vacuum_step_hafnia_less_silica_eV": -1.199, "slab_gap_eV": 3.617, "highest_filled_state_shares": {"O": 0.93, "Si": 0.0, "Hf": 0.06, "Po": 0.0, "Zr": 0.01}, "lowest_empty_state_shares": {"O": 0.47, "Si": 0.01, "Hf": 0.06, "Po": 0.41, "Zr": 0.04}, "threshold_shift_V": -0.09, "largest_force_left_eV_per_angstrom": 0.1, "dopants": {"Po": {"effective_coordination_number": 3.63, "oxygen_bond_angstrom": 2.08, "share_of_its_oxygens_on_Si": 0.29, "share_of_its_oxygens_on_Hf": 0.5}, "Zr": {"effective_coordination_number": 4.95, "oxygen_bond_angstrom": 2.052, "share_of_its_oxygens_on_Si": 0.2, "share_of_its_oxygens_on_Hf": 0.6}}, "Si_O_Si_bridges": 44, "oxygens_on_one_Si": 8, "O_O_bonds": 0}, "structure_from_the_learned_potentials": {"cell_angstrom": [10.5, 10.5, 29.0], "elements": "O O O Si O Si Si Si Si O O O Si O O Si O O Si O Si O O Si O Si O Si O Si O O O O O Si O O Si O Si O O O O O O Si O O O O O O O Si O Si Si Si Si O Si O O O O O Si O O O O Hf O Hf Hf O O O O O O O O O Hf Hf O O O Hf O Hf O O O O Hf O Hf O O O Hf O Hf Hf O O O O Hf Hf Hf O Hf Hf O Hf O O O Hf Hf Hf O O O Hf O Hf O O O O O O O O Hf O O O O O Po Po O O Po O O O O O Zr O O Zr Zr O O Po O O O Zr", "tags": "101001111001011111000011000010001111110101010010000100011110101101010100221221221222211121211122222122112111212212211112111122121221112121111222111111111111111111111111", "positions_angstrom": [[3.168, 5.27, 9.971], [8.64, 5.703, 7.466], [2.291, 9.826, 9.042], [5.654, 4.928, 6.657], [6.681, 10.021, 8.766], [6.053, 0.984, 9.04], [1.05, 4.029, 12.014], [3.771, 4.539, 11.318], [1.741, 4.884, 9.212], [6.353, 4.644, 8.103], [8.553, 8.902, 7.348], [1.153, 2.418, 12.268], [1.719, 0.686, 8.448], [9.277, 2.02, 10.941], [7.709, 5.994, 11.584], [9.14, 0.395, 11.133], [4.76, 0.723, 9.959], [0.216, 0.05, 11.667], [2.967, 1.622, 5.878], [2.766, 3.223, 5.567], [8.082, 9.222, 8.846], [2.188, 3.916, 7.936], [7.904, 7.82, 9.632], [1.38, 1.179, 11.286], [8.873, 7.211, 5.319], [7.969, 4.474, 8.313], [9.904, 9.843, 5.307], [2.728, 4.519, 6.521], [10.307, 4.331, 12.967], [0.227, 0.651, 5.848], [0.451, 7.987, 6.689], [4.494, 1.259, 5.385], [7.398, 3.509, 12.139], [9.092, 10.169, 9.691], [8.37, 4.248, 9.831], [2.7, 8.307, 9.393], [1.302, 1.582, 9.723], [6.37, 8.134, 11.706], [8.563, 2.838, 5.925], [2.836, 0.657, 11.673], [8.208, 5.837, 5.896], [6.945, 2.032, 9.892], [2.876, 1.287, 7.472], [4.503, 9.57, 12.406], [8.455, 3.114, 7.539], [5.592, 3.574, 5.791], [3.884, 2.951, 10.971], [9.53, 8.482, 6.135], [0.432, 0.506, 7.464], [6.58, 5.996, 5.848], [1.726, 0.815, 5.186], [1.644, 7.906, 10.584], [4.114, 5.325, 6.782], [0.811, 6.047, 8.475], [7.326, 1.817, 5.51], [7.843, 7.546, 11.236], [5.292, 8.134, 14.704], [4.242, 1.41, 11.32], [4.723, 8.168, 11.594], [1.43, 6.865, 7.223], [7.974, 2.956, 10.728], [1.761, 5.754, 6.072], [6.76, 5.002, 12.453], [0.827, 4.303, 10.422], [8.563, 4.352, 5.24], [5.24, 4.979, 11.822], [5.712, 1.647, 7.624], [4.198, 8.209, 10.058], [5.797, 2.002, 6.053], [7.988, 0.19, 12.197], [2.737, 7.598, 7.853], [9.898, 2.016, 5.544], [8.15, 2.992, 22.0], [9.624, 9.991, 23.385], [2.539, 4.612, 12.429], [9.626, 2.991, 23.385], [1.786, 8.241, 22.282], [4.3, 0.954, 19.447], [0.42, 4.739, 23.753], [2.9, 6.491, 21.997], [0.564, 6.771, 13.439], [5.621, 6.493, 21.803], [8.479, 1.243, 23.814], [3.227, 4.741, 23.811], [8.148, 6.494, 22.001], [10.177, 9.161, 16.419], [5.578, 2.805, 19.699], [1.362, 9.91, 15.858], [0.419, 8.242, 23.756], [5.3, 1.475, 12.568], [5.62, 9.992, 21.804], [2.639, 1.546, 18.469], [1.741, 8.277, 20.133], [1.576, 4.812, 17.682], [0.373, 2.991, 21.797], [5.668, 1.241, 23.76], [2.902, 2.992, 21.997], [8.479, 8.244, 23.814], [4.374, 2.99, 23.387], [0.629, 1.253, 15.158], [7.037, 1.243, 22.289], [3.226, 1.242, 23.81], [3.806, 3.359, 18.709], [6.255, 3.048, 17.797], [7.038, 4.742, 22.287], [2.706, 8.39, 16.452], [6.352, 6.583, 19.349], [0.285, 9.986, 19.685], [0.37, 9.99, 21.798], [0.386, 6.458, 18.077], [0.371, 6.492, 21.798], [8.48, 4.744, 23.813], [2.784, 7.9, 18.433], [7.035, 8.243, 22.29], [1.789, 4.74, 22.282], [1.595, 1.328, 20.197], [10.043, 6.155, 19.866], [4.651, 4.389, 17.066], [2.922, 0.934, 16.459], [4.37, 9.991, 23.388], [9.593, 1.059, 19.473], [8.698, 6.522, 15.713], [9.187, 4.365, 19.888], [10.074, 5.494, 14.669], [1.788, 1.242, 22.281], [9.624, 6.492, 23.385], [8.226, 6.458, 18.85], [5.668, 4.741, 23.758], [1.231, 4.789, 19.968], [4.371, 6.49, 23.388], [5.623, 2.991, 21.803], [5.78, 9.993, 19.567], [5.08, 0.584, 15.089], [9.308, 3.664, 15.37], [3.226, 8.241, 23.809], [4.554, 5.748, 15.422], [0.419, 1.242, 23.753], [1.018, 2.868, 18.104], [6.891, 8.368, 20.204], [9.667, 8.439, 19.298], [10.4, 2.842, 19.796], [2.898, 9.992, 21.998], [8.148, 9.992, 22.001], [5.667, 8.241, 23.762], [6.323, 4.709, 20.118], [4.624, 8.268, 18.989], [9.525, 2.078, 14.218], [3.415, 7.252, 14.56], [3.22, 5.929, 17.984], [6.393, 0.095, 17.794], [3.436, 2.165, 14.911], [1.696, 10.107, 18.173], [6.88, 5.467, 13.974], [5.99, 5.864, 17.469], [3.864, 7.094, 12.439], [6.768, 1.253, 20.213], [0.664, 8.31, 12.327], [2.85, 3.646, 16.293], [5.183, 3.014, 15.578], [9.038, 7.826, 17.356], [6.544, 6.721, 15.64], [1.059, 5.41, 15.85], [9.158, 8.196, 11.913], [6.122, 10.241, 13.456], [7.175, 8.174, 16.895], [8.002, 1.126, 15.272], [1.611, 9.227, 13.97], [6.474, 1.471, 16.466]]}, "structure_after_r2SCAN": {"cell_angstrom": [10.5, 10.5, 29.0], "elements": "O O O Si O Si Si Si Si O O O Si O O Si O O Si O Si O O Si O Si O Si O Si O O O O O Si O O Si O Si O O O O O O Si O O O O O O O Si O Si Si Si Si O Si O O O O O Si O O O O Hf O Hf Hf O O O O O O O O O Hf Hf O O O Hf O Hf O O O O Hf O Hf O O O Hf O Hf Hf O O O O Hf Hf Hf O Hf Hf O Hf O O O Hf Hf Hf O O O Hf O Hf O O O O O O O O Hf O O O O O Po Po O O Po O O O O O Zr O O Zr Zr O O Po O O O Zr", "tags": "101001111001011111000011000010001111110101010010000100011110101101010100221221221222211121211122222122112111212212211112111122121221112121111222111111111111111111111111", "positions_angstrom": [[3.141, 5.294, 9.956], [8.64, 5.703, 7.466], [2.289, 9.831, 9.043], [5.654, 4.928, 6.657], [6.681, 10.021, 8.766], [6.031, 0.972, 9.028], [1.009, 4.04, 11.98], [3.732, 4.541, 11.287], [1.731, 4.883, 9.194], [6.353, 4.644, 8.103], [8.553, 8.902, 7.348], [1.114, 2.431, 12.263], [1.719, 0.686, 8.448], [9.247, 2.012, 10.951], [7.67, 5.973, 11.543], [9.111, 0.386, 11.139], [4.712, 0.721, 9.912], [0.19, 0.062, 11.661], [2.967, 1.622, 5.878], [2.766, 3.223, 5.567], [8.082, 9.222, 8.846], [2.188, 3.916, 7.936], [7.89, 7.812, 9.613], [1.348, 1.191, 11.279], [8.873, 7.211, 5.319], [7.969, 4.474, 8.313], [9.904, 9.843, 5.307], [2.728, 4.519, 6.521], [10.238, 4.353, 12.884], [0.227, 0.651, 5.848], [0.451, 7.987, 6.689], [4.494, 1.259, 5.385], [7.367, 3.489, 12.124], [9.089, 10.162, 9.696], [8.364, 4.232, 9.828], [2.707, 8.311, 9.366], [1.281, 1.586, 9.716], [6.342, 8.114, 11.69], [8.563, 2.838, 5.925], [2.805, 0.681, 11.671], [8.208, 5.837, 5.896], [6.918, 2.011, 9.897], [2.876, 1.287, 7.472], [4.463, 9.562, 12.329], [8.455, 3.114, 7.539], [5.592, 3.574, 5.791], [3.827, 2.957, 10.916], [9.53, 8.482, 6.135], [0.432, 0.506, 7.464], [6.58, 5.996, 5.848], [1.726, 0.815, 5.186], [1.634, 7.903, 10.534], [4.114, 5.325, 6.782], [0.811, 6.047, 8.475], [7.326, 1.817, 5.51], [7.806, 7.529, 11.21], [5.155, 8.166, 14.599], [4.209, 1.421, 11.27], [4.694, 8.15, 11.551], [1.43, 6.865, 7.223], [7.948, 2.942, 10.712], [1.761, 5.754, 6.072], [6.716, 4.981, 12.406], [0.812, 4.285, 10.387], [8.563, 4.352, 5.24], [5.21, 4.956, 11.766], [5.712, 1.647, 7.624], [4.206, 8.205, 10.006], [5.797, 2.002, 6.053], [7.969, 0.167, 12.209], [2.737, 7.598, 7.853], [9.898, 2.016, 5.544], [7.933, 3.017, 21.834], [9.407, 10.016, 23.218], [2.507, 4.599, 12.411], [9.408, 3.016, 23.218], [1.569, 8.266, 22.115], [4.11, 0.989, 19.327], [0.203, 4.764, 23.586], [2.682, 6.516, 21.83], [0.568, 6.753, 13.31], [5.404, 6.518, 21.637], [8.262, 1.268, 23.647], [3.01, 4.766, 23.645], [7.931, 6.52, 21.834], [10.063, 9.182, 16.251], [5.389, 2.825, 19.55], [1.253, 9.939, 15.738], [0.202, 8.267, 23.589], [5.275, 1.474, 12.497], [5.402, 10.017, 21.637], [2.473, 1.566, 18.336], [1.553, 8.304, 19.966], [1.429, 4.847, 17.546], [0.156, 3.016, 21.63], [5.451, 1.266, 23.594], [2.685, 3.017, 21.83], [8.262, 8.269, 23.647], [4.156, 3.015, 23.22], [0.525, 1.262, 15.01], [6.82, 1.268, 22.122], [3.009, 1.267, 23.644], [3.626, 3.379, 18.519], [6.097, 3.103, 17.662], [6.821, 4.767, 22.12], [2.593, 8.402, 16.289], [6.185, 6.61, 19.207], [0.109, 10.016, 19.527], [0.153, 10.015, 21.631], [0.219, 6.484, 17.924], [0.154, 6.517, 21.632], [8.263, 4.769, 23.646], [2.608, 7.937, 18.28], [6.818, 8.268, 22.124], [1.572, 4.765, 22.115], [1.396, 1.344, 20.028], [9.855, 6.171, 19.703], [4.506, 4.433, 16.913], [2.81, 0.968, 16.334], [4.153, 10.016, 23.221], [9.423, 1.08, 19.257], [8.59, 6.564, 15.571], [9.005, 4.382, 19.698], [9.997, 5.542, 14.57], [1.57, 1.267, 22.114], [9.407, 6.517, 23.218], [8.051, 6.5, 18.68], [5.451, 4.766, 23.591], [1.046, 4.813, 19.795], [4.154, 6.515, 23.221], [5.406, 3.016, 21.636], [5.593, 10.022, 19.417], [4.984, 0.612, 14.978], [9.35, 3.704, 15.329], [3.009, 8.266, 23.643], [4.417, 5.76, 15.265], [0.202, 1.267, 23.586], [0.872, 2.894, 17.937], [6.704, 8.405, 20.035], [9.493, 8.475, 19.135], [10.212, 2.859, 19.613], [2.681, 10.017, 21.831], [7.931, 10.018, 21.834], [5.45, 8.266, 23.596], [6.14, 4.737, 19.956], [4.431, 8.313, 18.834], [9.43, 2.134, 14.151], [3.27, 7.252, 14.456], [3.067, 5.966, 17.841], [6.189, 0.138, 17.637], [3.29, 2.203, 14.81], [1.551, 10.111, 18.01], [6.81, 5.428, 13.927], [5.821, 5.923, 17.324], [3.824, 7.075, 12.373], [6.581, 1.286, 20.044], [0.628, 8.316, 12.241], [2.691, 3.698, 16.103], [5.039, 3.051, 15.433], [8.905, 7.863, 17.204], [6.411, 6.766, 15.512], [1.01, 5.563, 15.709], [9.104, 8.185, 11.907], [6.023, 10.238, 13.412], [7.056, 8.248, 16.698], [7.896, 1.221, 15.168], [1.559, 9.232, 13.86], [6.332, 1.533, 16.346]]}, "run_times": ["melt and quench of 2 cells with the learned potential PET-MAD, 64 runs (168 atoms): 2,238 to 5,325 s each on 4 vCPUs (AMD EPYC, Intel Xeon).", "r²SCAN relaxation, 127 runs (168 atoms): 553 to 5,381 s each on 16 vCPUs (AMD EPYC, Intel Xeon).", "HSE06 single point, 4 runs (168 atoms): 785 to 1,457 s each on 16 vCPUs (AMD EPYC, Intel Xeon)."]}